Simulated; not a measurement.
{"property": "capture of carriers at a defect's level", "host": "silicon", "formula": "Si", "space_group": "Fd-3m", "defect": "an interstitial Cu", "symbol": "Cu_i", "level": "(+1/0)", "series": ["Capture at the levels of Cu_i in silicon", "Capture at the (+1/0) level of Cu_i in silicon, alone and with a neighbouring defect", "Capture at the (+1/0) level of interstitials in silicon", "Capture at the (+1/0) level of interstitial Cu, in several hosts"], "method": "Every value is calculated by DFT, and not measured, in our plane-wave PAW DFT code. Each is under its method's name: the screened hybrid HSE06; DD-r²SCAN, which is r²SCAN with a share of 1/ε∞ = 0.089 of unscreened exact exchange; the middle-range hybrid HISS; or plain r²SCAN, whose gap is too narrow. The cell has 216 sites, on r²SCAN's lattice, with a shifted 2×2×2 k-mesh and smooth cutoffs centred on 360 eV (HSE06 and HISS) and 450 eV (DD-r²SCAN and r²SCAN). Each charge's start came from a search of many sites, shapes and spins in r²SCAN and HSE06, on an earlier build. HSE06 relaxed those starts. To find two states that a downhill path joins, one charge's structure is then given the other charge and relaxed. Each method relaxed both states at those spins, and followed each along the line through the minima, with closed shells kept unpolarised. Lower electronic states were searched for at both minima's structures, and not at the other points. The points take a looser SCF tolerance than the default, which moved a test's energy by under 0.2 meV. Where the carrier leaves its orbital on the defect, the difference of the two curves is extended as a straight line. Levels have Kumagai and Oba's correction (Phys. Rev. B 89, 195205), and count from that method's own band edges. Cross-sections follow Alkauskas, Yan and Van de Walle (Phys. Rev. B 90, 075202), on each method's anharmonic curves. All take HSE06's electron–phonon coupling with the bands within 26 meV of the edge, uncorrected for the cell's charge, and a point charge's Sommerfeld factor at HSE06's harmonic mean mass. That analysis is by our own code. There is no spin–orbit coupling, dispersion term, vibrational entropy or narrowing of the gap by vibrations.", "lab_check": {"result": "This kind missed most of the marks that were set before it was compared with measurements. Only its levels passed. The figures are HSE06's, mostly for Si, Ge and GaN, and no gate oxide or silicon nitride was checked.", "levels": "Passed in HSE06 and DD-r²SCAN, and missed in the other two. 55 of 57 were found, and missed by 0.13 eV on average (10% of the gap), and by up to 0.67. DD-r²SCAN's missed by 0.13, HISS's by 0.18 and r²SCAN's by 0.28. Differences within a host missed by 0.14 eV, which is 90% of their mean size, though those over 0.2 eV had the right sign in 93% of pairs. The only three in oxides (Ga₂O₃ and ZnO) were all about 0.4 eV too shallow (34 to 71% of their depth). HSE06's gaps of GaN and AlN are 8% too narrow, and the other hybrids' 5 to 16% too wide. Oxides' gaps may be further off.", "relaxation_energies": "Missed. 20 were too large by 0.17 eV on average (53% of the measured mean), as an offset and not a factor, and the other hybrids' were larger still. In GaN about 0.07 eV of that comes from how the measured ones are defined. Changes within a host were good to 28%, and those over 0.1 eV had the right sign in 96% of pairs. Ten phonon energies were 37% too low, largely as they leave out the ions beyond the cell.", "light": "Missed. All 16 energies were too low, by 0.45 eV on average (17%; DD-r²SCAN's missed by 12% and HISS's by 11%) and by up to 1.3 in ZnO, though changes over 0.2 eV within a host all had the right sign. Ten widths in GaN were within 11% on average, but their order was unreliable.", "cross_sections": "Missed badly. 30 of 44 got a value. The 16 that release under three times their relaxation energy were off by a median factor of 10, and by up to 10⁵. The other 14 were off by a median factor of about 6,000, and by up to 10¹⁰ or more, nearly all too low, as were all 7 at attractive centres.", "barriers": "Missed. The cross-sections' own had a value for only 11, which missed by 0.02 eV on average, or as much as their size. Of the 16 classical barriers on the curves, 8 were under 0.1 eV, and the rest were 0.12 to 2.3 eV. So a high barrier or a small cross-section here doesn't show that the real capture is slow."}, "known_error": "A random sample, of 69 levels of 25 defects, was repeated in HSE06 in a cell about twice as large, at one k-point. In gaps over 2 eV the levels moved by 0.3% of the gap on average, the relaxation energies by 1.5% of their mean and the barriers by 5% of theirs. In narrower gaps those were 1.3%, 7% and 27%, the last mostly in a few cases. Cross-sections typically moved under twofold, but at worst by over 10⁵ (in Ge). By the later, fuller set of those repeats, about one in nine distances between the minima, and one in seven Huang–Rhys factors, moved by 10% or more. Searching 26 crossings in all coordinates changed their barriers by about 20% of their mean, and lowered 5 by over 0.1 eV. In a small cell, VASP's HSE06 repeated 172 sums of the two relaxation energies to 0.3% of their mean in the wider gaps, and to 0.5% in the narrower. In one more it ended in another electronic state, and was 55% higher. A barrier that rests on an extended curve is rough. Searching 61 defects again, with three times the random moves, found a lower state at 7 of their 183 stable charges (4%).", "definitions": "Q is the mass-weighted distance along the straight line from the higher charge's minimum (x = 0) to the lower's (x = 1). A charge's relaxation energy is its energy at the other's structure above its own minimum. Its phonon energy is from the cell's curvature along Q about that minimum, and its Huang–Rhys factor counts the phonons in its relaxation. A barrier on the curves is the least classical energy at which the two states meet, with the carrier at its band's edge. Tunnelling or a crossing off the line can make a real activation energy far lower, and a repulsive centre's field adds to it. Marcus's is (released − λ)²/4λ, for the mean relaxation energy λ, where the two are within twofold. A capture is inverted if it releases more than the final charge's relaxation energy. Light's energies are vertical ones, between the level and that band's edge. They're given where they lie in the gap and both charges keep the carrier on the defect, and don't show that it glows. A width is at half height, for a Gaussian. It takes one vibration along the line for all those in the cell, and so is narrower than they would give wherever soft and stiff ones both take part. A cross-section is for direct capture by many phonons alone, into one final structure, and is the coefficient over √(3kT/m), with the density-of-states mass. It leaves out capture through excited or hydrogen-like states, other vibrations, Auger capture and light, so a real one can be far larger. The carrier is taken to be in its band, though many oxides trap holes by themselves. A host's atom between the sites, with an empty site beside it, has sometimes just swung aside by about 1 Å, with its bonds whole. A small v is a vacancy.", "notes_with_values_in_HSE06_unless_they_name_another_method": ["Some of these results are doubtful; see the notes after them."], "band_gap_eV": {"HSE06": 1.14, "DD-r²SCAN": 1.15, "HISS": 1.42, "r²SCAN": 0.77}, "level_above_valence_band_eV": {"HSE06": 1.04, "DD-r²SCAN": 0.96, "HISS": 1.32, "r²SCAN": 0.65}, "distance_between_the_minima_u½Å": {"HSE06": 0.23, "DD-r²SCAN": 0.24, "HISS": 0.23, "r²SCAN": 0.22}, "longest_move_of_an_atom_Å": {"HSE06": 0.01, "DD-r²SCAN": 0.01, "HISS": 0.01, "r²SCAN": 0.01}, "states": [{"charge": 1, "net_spin_μB": 0, "structure_in_HSE06": "One Cu lies between the sites, with 10 Si at 2.43 to 2.75 Å.", "relaxation_energy_eV": {"HSE06": 0.01, "DD-r²SCAN": 0.01, "HISS": 0.01, "r²SCAN": 0.01}, "phonon_energy_meV": {"HSE06": 36, "DD-r²SCAN": 37, "HISS": 38, "r²SCAN": 37}, "Huang_Rhys_factor": {"HSE06": 0.23, "DD-r²SCAN": 0.26, "HISS": 0.23, "r²SCAN": 0.22}}, {"charge": 0, "net_spin_μB": 1, "structure_in_HSE06": "One Cu lies between the sites, with 10 Si at 2.43 to 2.74 Å.", "relaxation_energy_eV": {"HSE06": 0.01, "DD-r²SCAN": 0.01, "HISS": 0.01, "r²SCAN": 0.01}, "phonon_energy_meV": {"HSE06": 35, "DD-r²SCAN": 36, "HISS": 37, "r²SCAN": 36}, "Huang_Rhys_factor": {"HSE06": 0.23, "DD-r²SCAN": 0.26, "HISS": 0.22, "r²SCAN": 0.21}}], "electron_capture": {"reaction": "Cu_i(+1) + e⁻ → Cu_i(0)", "centre": "attractive", "energy_released_eV": {"HSE06": 0.1, "DD-r²SCAN": 0.19, "HISS": 0.1, "r²SCAN": 0.12}, "barrier_rests_on_an_extended_curve_in": "DD-r²SCAN", "barrier_on_the_curves_eV": {"HSE06": 0.38, "DD-r²SCAN": 1.41, "HISS": 0.34, "r²SCAN": 0.55}, "Marcus's_barrier_eV": {"HSE06": 0.27, "DD-r²SCAN": 0.88, "HISS": 0.24, "r²SCAN": 0.38}, "emitted_light_eV": {"HSE06": 0.09, "DD-r²SCAN": 0.18, "HISS": 0.09, "r²SCAN": 0.11}, "its_width_at_0_K_eV": {"HSE06": 0.04, "DD-r²SCAN": 0.04, "HISS": 0.04, "r²SCAN": 0.04}, "absorbed_light_that_frees_the_carrier_eV": {"HSE06": 0.11, "DD-r²SCAN": 0.2, "HISS": 0.11, "r²SCAN": 0.13}, "doubts_on_the_cross_section": "In HSE06 the capture releases over three times its relaxation energy, where one vibration gives far too little, and other routes usually take over. An attractive centre often captures much faster through its hydrogen-like states.", "direct_multiphonon_cross_section_at_300_K_cm²": {"HSE06": 4.1e-15, "DD-r²SCAN": 3.8e-17, "HISS": 4.8e-15, "r²SCAN": 2.1e-15}, "its_range_among_the_hybrids_in_decades": 2.1, "in_HSE06": {"coupling_eV_per_u½Å": 0.033, "coupling_taken_at": "Cu_i(+1)", "Sommerfeld_factor_at_300_K": 7.4, "coefficient_at_300_K_cm³_per_s": 8.4e-08, "cross_section_cm²": {"150 K": 5.2e-15, "450 K": 4.1e-15}, "its_activation_energy_near_300_K_eV": 0.0}}, "hole_capture": {"reaction": "Cu_i(0) + h⁺ → Cu_i(+1)", "centre": "neutral", "energy_released_eV": {"HSE06": 1.04, "DD-r²SCAN": 0.96, "HISS": 1.32, "r²SCAN": 0.65}, "barrier_on_the_curves_eV": {"HSE06": "over 2.5", "DD-r²SCAN": "over 2.5", "HISS": "over 2.5", "r²SCAN": "over 2.5"}, "Marcus's_barrier_eV": {"HSE06": "over 2.5", "DD-r²SCAN": "over 2.5", "HISS": "over 2.5", "r²SCAN": "over 2.5"}, "emitted_light_eV": {"HSE06": 1.03, "DD-r²SCAN": 0.95, "HISS": 1.31, "r²SCAN": 0.65}, "its_width_at_0_K_eV": {"HSE06": 0.04, "DD-r²SCAN": 0.04, "HISS": 0.04, "r²SCAN": 0.04}, "absorbed_light_that_frees_the_carrier_eV": {"HSE06": 1.05, "DD-r²SCAN": 0.97, "HISS": 1.33, "r²SCAN": 0.66}, "doubts_on_the_cross_section": "In HSE06 the capture releases over three times its relaxation energy, where one vibration gives far too little, and other routes usually take over.", "direct_multiphonon_cross_section_at_300_K_cm²": {"HSE06": "under 1e-24", "DD-r²SCAN": "under 1e-24", "HISS": "under 1e-24", "r²SCAN": "under 1e-24"}, "in_HSE06": {"coupling_eV_per_u½Å": 0.0014, "coupling_taken_at": "Cu_i(+1)", "Sommerfeld_factor_at_300_K": 1.0}}, "agreement_between_methods": {"the_level_lies": {"in the gap's upper half": "HSE06, DD-r²SCAN, HISS and r²SCAN"}, "the_lower_barrier_on_the_curves_is": {"the electron's": "HSE06, DD-r²SCAN, HISS and r²SCAN"}, "the_electron's_capture_is": {"inverted": "HSE06, DD-r²SCAN, HISS and r²SCAN"}, "the_hole's_capture_is": {"inverted": "HSE06, DD-r²SCAN, HISS and r²SCAN"}, "range_of_λ_among_the_hybrids_as_percent_of_its_mean": 16}, "atoms_in_HSE06": {"orbital_that_takes_the_carrier": "By Löwdin's projections at x = 0.5 and one k-point, which can make like atoms differ, it has 13% on Cu1 (mostly s), and 23% on the half of the atoms that is furthest from the defect.", "bonds_and_near_distances_that_change_most_Å_from_+1_to_0": ["Si10–Cu1 2.747 → 2.740", "Si9–Cu1 2.747 → 2.739", "Si7–Cu1 2.745 → 2.738", "Si14–Si1 2.348 → 2.355", "Si15–Si4 2.349 → 2.355", "Si3–Cu1 2.434 → 2.427"], "columns": "atom | place at x = 0, in Å from the defect's middle | move to x = 1, in Å | moments at x = 0 and 1, in μB", "nearest_atoms": ["Cu1 | 0.00 0.00 0.00 | 0.00 0.00 0.00 | 0.00 0.08", "Si1 | 1.41 -1.41 1.41 | 0.00 0.00 0.00 | 0.00 0.02", "Si2 | 1.40 1.41 -1.41 | 0.00 0.00 0.00 | 0.00 0.02", "Si3 | -1.41 1.41 1.40 | 0.00 0.00 0.00 | 0.00 0.02", "Si4 | -1.41 -1.40 -1.41 | 0.00 0.00 0.00 | 0.00 0.02", "Si5 | 0.00 -2.74 0.00 | 0.00 0.01 0.00 | 0.00 0.01", "Si6 | 2.74 0.00 0.00 | -0.01 0.00 0.00 | 0.00 0.01", "Si7 | 0.00 0.00 2.75 | 0.00 0.00 -0.01 | 0.00 0.01", "Si8 | 0.00 0.00 -2.75 | 0.00 0.00 0.01 | 0.00 0.01", "Si9 | -2.75 0.00 0.00 | 0.01 0.00 0.00 | 0.00 0.01", "Si10 | 0.00 2.75 0.00 | 0.00 -0.01 0.00 | 0.00 0.01", "Si11 | -2.73 -2.73 2.73 | 0.00 0.00 -0.01 | 0.00 0.00", "Si12 | 2.73 2.73 2.73 | 0.00 0.00 0.00 | 0.00 0.00", "Si13 | -2.73 2.73 -2.73 | 0.00 -0.01 0.00 | 0.00 0.00", "Si14 | 2.76 -2.76 2.76 | 0.00 0.00 0.00 | 0.00 0.02", "Si15 | -2.76 -2.76 -2.76 | 0.00 0.00 0.00 | 0.00 0.02"]}, "curves_in_HSE06": {"columns": "x | Q in u½Å | the cell's energy in eV above its own minimum, of Cu_i(+1) | of Cu_i(0). Brackets mark a point that the curve leaves out, as one charge's electrons are changing their state there or before it, and a dash one that wasn't obtained.", "points": ["-17.74 | -4.14 | 2.600 | (2.758)", "-13.01 | -3.03 | 1.400 | (1.558)", "-8.51 | -1.98 | 0.599 | 0.721", "-4.10 | -0.96 | 0.140 | 0.208", "0.00 | 0.00 | 0.000 | 0.008", "0.50 | 0.12 | 0.002 | 0.002", "1.00 | 0.23 | 0.008 | 0.000", "5.17 | 1.20 | 0.222 | 0.141", "9.60 | 2.24 | 0.768 | 0.602", "14.10 | 3.29 | 1.662 | 1.402", "18.80 | 4.38 | 2.966 | 2.602"]}, "host_crystal": {"primitive_cell_Å": ["0.0000 2.7221 -2.7221", "-2.7221 -2.7221 0.0000", "0.0000 2.7221 2.7221"], "supercell_matrix": [[-3, -6, -3], [-3, 0, 3], [-3, 0, -3]], "nearest_image_Å": 16.3, "means_over_directions_in_HSE06": {"optical_permittivity": 11.22, "static_permittivity": 11.2}, "masses_of_one_band_and_valley_in_HSE06": {"electron": {"density_of_states": 0.32, "harmonic_mean": 0.26}, "hole": {"density_of_states": 0.57, "harmonic_mean": 0.22}}}, "notes_on_the_results": {"notes_with_values_in_HSE06_unless_they_name_another_method": ["In HSE06, HISS and r²SCAN the carrier's orbital reaches across much of the cell, so its values may depend on the cell's size."]}, "run_times": ["HSE06 relaxation and search for lower electronic states in our DFT code, 3 runs (217 atoms): 27 to 44 s each on one H200.", "HSE06 in our DFT code: both charges' relaxations, the points of both curves, and the searches for lower electronic states (217 atoms): 287 s on one H200.", "HSE06 relaxation of the perfect supercell, and band edges in the primitive cell, in our DFT code (216 atoms): 15 s on one H200.", "HSE06 electron–phonon couplings with the band edges in our DFT code (217 atoms): 328 s on one H200.", "DD-r²SCAN in our DFT code: both charges' relaxations, the points of both curves, and the searches for lower electronic states (217 atoms): 522 s on one H200.", "DD-r²SCAN relaxation of the perfect supercell, and band edges in the primitive cell, in our DFT code (216 atoms): 22 s on one H200.", "HISS in our DFT code: both charges' relaxations, the points of both curves, and the searches for lower electronic states (217 atoms): 284 s on one H200.", "HISS relaxation of the perfect supercell, and band edges in the primitive cell, in our DFT code (216 atoms): 27 s on one H200.", "r²SCAN in our DFT code: both charges' relaxations, the points of both curves, and the searches for lower electronic states (217 atoms): 2,145 s on 32 vCPUs (AMD EPYC).", "r²SCAN relaxation of the perfect supercell, and band edges in the primitive cell, in our DFT code (216 atoms): 46 s on 32 vCPUs (AMD EPYC)."]}